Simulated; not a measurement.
{"formula": "MgCd2S3", "space_group": "Imm2", "property": "point defect", "of": {"defect": "In on Cd's site"}, "method": {"name": "HSE06 supercell at one k-point, with the atoms held where r²SCAN left them after a search in PBEsol, and corrected for its size", "program": "VASP 6.6.1, with our DFT code for the band gap and the permittivities, and pydefect 0.10.1 for the correction", "known_error": "Twenty donors' levels were 0.13 eV from measured ones on average, but the eight deeper than 0.1 eV were 0.3 off and the worst 1.2."}, "notes": ["Charges from +1 to −1 were calculated, in a supercell of 48 atoms whose images lie 10.1 Å apart. There, at one mean-value k-point, away from Γ, VASP relaxed ten defect structures with PBEsol, and then, with r²SCAN, the best at each charge that the defect held. A relaxation stops, often at its first step in the second functional, once it is predicted to gain under 4 meV more in the first or 8 meV in the second, and that gain is counted. One that runs out of steps may have up to 50 meV left. The size correction (after Kumagai and Oba) uses a static permittivity of 7.9 to 8.0 by axis.", "Only the nearest neighbours are listed, so longer bonds may be left out.", "The remaining notes are on the crystal's structure and ground state.", "The gap in r²SCAN is typically 20 to 30% too narrow, by our tests."], "caution": "Some of these results are doubtful; see the notes after them.", "structure": {"cell": {"a": 4.107, "b": 12.308, "c": 5.796}, "sites": [["Mg", "2a", 0, 0, 0], ["Cd", "4d", 0, 0.3347, 0.0031], ["S", "2b", 0, 0.5, 0.2676], ["S", "4d", 0, 0.162, 0.2444]], "relaxed_in": "r²SCAN", "starting_structure": "a calculated one from the Alexandria database"}, "values": {"host_band_gap_eV": 2.78, "stable_charges": [1, 0], "further_charges_may_be_stable": true, "transition_levels": [{"charges": "+1/0", "above_valence_band_eV": 2.73, "below_conduction_band_eV": 0.05, "kind": "shallow donor"}]}, "ground_state": {"method": "r²SCAN", "program": "our DFT code", "energy_above_hull_meV_per_atom": 12, "magnetic_order": "none"}, "notes_on_the_results": {"notes": ["VASP then ran HSE06 on three of the defect's structures and on the perfect cell, with the atoms held. Those are the states that were stable in r²SCAN or might become so, and the hybrid hasn't tested any other charge. The valence-band top is the perfect cell's highest level, moved by r²SCAN's step from its k-point to the true top, and the gap of 2.8 eV is HSE06's by our DFT code.", "As the Fermi level rises through the gap, the defect's charge goes from +1 to 0. (+1/0) is shallow: no deeper state of its electron was found, and a hydrogen-like model with a calculated band mass of 0.22 free-electron masses binds it by roughly 0.047 eV. No negative state was found to be stable in the gap (but no starting structure put a second electron into the first one's distortion).", "Counting from the valence-band top, the study from r²SCAN's energies, in the same gap, has (+1/0) at 2.57 eV. That study's energy at a charge of 0 isn't plain r²SCAN's, whose self-interaction tends to spread a carrier. The trapped electron's energy is taken from its orbital, as calculated in the same structure without that carrier. Not all of that study's levels are settled.", "At a charge of +1, it has 4 S at 2.47 Å, where Cd had 4 S at 2.54 Å.", "A shallow level's depth isn't the hybrid's own, since the model takes its mass and permittivity from the study in r²SCAN. HSE06 often makes so wide a gap too narrow, by a few tenths of an eV or, in the widest, by over 2 eV, so levels may lie further from one edge or both than is given, and one just inside the true gap may be missed.", "Another form of this crystal is 5 meV per atom lower, so this one may be unstable to a distortion that this supercell can't hold."]}, "run_times": {"this_property": ["Our DFT code, r²SCAN single point (6 atoms, 64 k-points): 7 s on 4 vCPUs (AMD EPYC).", "Our DFT code, HSE06 single point (6 atoms, 72 k-points): 27 s on 16 vCPUs (AMD EPYC).", "Our DFT code, r²SCAN single point with band energies (6 atoms, 135 k-points, bands at 4 k-points): 7 s on 4 vCPUs (AMD EPYC).", "Our DFT code, r²SCAN DFPT Γ-point phonons, permittivity and Born charges with their ground state (6 atoms, 120 k-points, further k-points of its own for the field's response): 30 s on 16 vCPUs (AMD EPYC).", "pydefect, finite-size charge corrections, 14 runs: 2 to 3 s each on 4 vCPUs (AMD EPYC), summing to 33 s.", "Its runs, timed or not, include those on the perfect crystal, and the semilocal search for the defect's structures."]}}